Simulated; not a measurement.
{"formula": "K3Tl3OsO8", "space_group": "C2/m", "property": "effective masses", "method": {"name": "r²SCAN without spin–orbit coupling or phonons, as the bare bands' conductivity masses, averaged over each edge's carriers at 300 K", "program": "The DFT code and BoltzTraP2 26.3.1", "known_error": "We have no test on magnets or on bands as narrow as its holes', whose masses depend strongly on the functional, and whose real carriers often hop as small polarons."}, "notes": ["A carrier's mass is the harmonic mean over directions.", "The distance to the next band is the least at one k-point, among the states within 0.1 eV of the edge.", "Spin–orbit coupling on its heavy atoms can change the masses markedly.", "The moments are held in their order, which a real crystal may have lost at 300 K. Another order, even of nearly the same energy, can halve or double a heavy mass.", "The remaining notes are on the crystal's structure and ground state.", "With spin–orbit coupling a gap in r²SCAN is usually too narrow, so it needn't be nearer the real one than the gap without.", "The magnetic orders were compared without spin–orbit coupling, which is strong on Os, and can change which is lowest.", "r²SCAN can choose the wrong magnetic order, or give one to a crystal that really has none."], "caution": "Some of these results are doubtful; see the notes after them.", "structure": {"cell": {"a": 12.818, "b": 6.978, "c": 11.818, "beta": 106.36}, "sites": [["K", "2a", 0, 0, 0], ["K", "2d", 0, 0.5, 0.5], ["K", "8j", 0.0009, 0.2493, 0.2588], ["Tl", "4e", 0.25, 0.25, 0], ["Tl", "4f", 0.25, 0.25, 0.5], ["Tl", "4i", 0.2444, 0, 0.7451], ["Os", "4i", 0.2487, 0, 0.2548], ["O", "4i", 0.1444, 0, 0.8594], ["O", "4i", 0.1626, 0, 0.3743], ["O", "4i", 0.3402, 0, 0.1553], ["O", "4i", 0.3422, 0, 0.6224], ["O", "8j", 0.1619, 0.1983, 0.1624], ["O", "8j", 0.1635, 0.2934, 0.6417]], "relaxed_in": "r²SCAN", "starting_structure": "a calculated one from the Alexandria database"}, "values": {"electron_mass_mₑ": 1.8, "electron_masses_by_direction_mₑ": {"along b": 0.77, "along c": 3.2, "normal to the bc plane": 35}, "electron_density_of_states_mass_mₑ": 3.2, "effective_density_of_conduction_states_at_300_K_per_cm3": 1.5e+20, "distance_to_the_next_conduction_band_of_its_spin_eV": 0.05, "hole_mass_mₑ": 3.9, "hole_masses_by_direction_mₑ": {"at 2° from c": 2.5, "along b": 3.0, "at 2° from the normal to the bc plane": 29}, "hole_density_of_states_mass_mₑ": 3.6, "effective_density_of_valence_states_at_300_K_per_cm3": 1.7e+20, "distance_to_the_next_valence_band_of_its_spin_eV": 0.01}, "ground_state": {"method": "r²SCAN", "program": "dft", "energy_above_hull_meV_per_atom": 51, "magnetic_order": "antiferromagnetic", "kind_of_order_is_decided_in_this_method": false}, "notes_on_the_results": {"notes": ["The gap of these bands, 0.68 eV, is well under HSE06's, 1.19, so their edges may be other states than the real ones, or have other shapes.", "The magnetic cell is twice as large as the crystal's primitive cell. That folds the bands, so the next band can be the same one, brought from another wavevector.", "The remaining notes are on the crystal's structure and ground state.", "The crystal's relaxation began in space group R-3m with 15 atoms in the primitive cell, and didn't keep that symmetry.", "The magnetic order is undecided, since the orders that were compared may have ended in different structures or states.", "The pattern of the opposed spins is in doubt, since the order that was lowest in rougher runs seems to lack a change of structure by which the ground state gained.", "Against the structure on which the magnetic orders were first compared, the lowest one's relaxation strains the crystal by up to 1.9% and shifts atoms by up to 0.28 Å.", "The ground state's band edges weren't searched for again with spin–orbit coupling, so its gap with that may be too wide.", "Without a U, the gap in r²SCAN of a compound with moments on an open d shell can be several times too narrow."]}, "run_times": {"this_property": ["r²SCAN single point with band energies, 7 runs (60 atoms, 128 k-points, spin-polarised): from 72 s (bands at 23 k-points) to 13 min (bands at 262 k-points) on 16 vCPUs, summing to 48 min.", "BoltzTraP2, band interpolation and Boltzmann transport (60 atoms, 22 bands, 414 irreducible k-points): 4 s on 4 vCPUs (AMD EPYC).", "Together these used 13 vCPU-hours."]}}